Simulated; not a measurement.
{"formula": "Ta2Nb6V", "space_group": "P-1", "property": "orbital make-up of the electronic states", "method": {"name": "r²SCAN, with Löwdin's projections of the states", "program": "our DFT code", "known_error": "In our tests on 61 crystals, our DFT code and VASP agreed within 0.05 eV on a centre and 1 point on a share nine times in ten, but another choice of orbitals often changes a share by 10 to 60% of itself, and typically moves a centre by 0.1 eV, or by 0.3 for an early metal's d and 0.7 for a metal's p."}, "notes": ["Our DFT code projects the states on free atoms' orbitals, made orthogonal by Löwdin's method, and our own script averages over energy, so counts and shares are approximate.", "A shell's centre is the mean energy of the middle 80% of its filled states, over all its element's atoms, and its marks are the means around their 10% and 90% points. Its count includes its share of the bonds, so a formally empty shell has one too.", "Energies are from the Fermi level, and states are counted down to −17 eV. A shell may have gaps between its marks, so its centre is a mean and needn't be a level. Weight in a distant band can pull a mark far out, and the centre too.", "Densities of states are of both spins, and are converged to about 5%, except beside narrow peaks and in dips. Those at the Fermi level are averaged over about 0.1 eV, so beside a steep edge they take in its tail.", "The rest of the states lies in shells that aren't named, such as most elements' outer s, or in no orbital, as between the atoms. Most metals' empty p shells aren't projected on, so their neighbours' counts and shares take in part of that weight.", "These states are calculated without spin–orbit coupling, which would split Ta 5d.", "The remaining notes are on the crystal's structure and ground state.", "r²SCAN can give a metal moments that are too large, or that the real one lacks, and can choose the wrong order."], "structure": {"cell": {"a": 2.846, "b": 7.151, "c": 8.021, "alpha": 79.17, "beta": 89.97, "gamma": 82.39}, "sites": [["Ta", "2i", 0.1158, 0.6676, 0.5546], ["Nb", "2i", 0.2276, 0.3302, 0.1091], ["Nb", "2i", 0.3425, 0.9985, 0.6722], ["Nb", "2i", 0.4446, 0.6732, 0.2196], ["V", "1a", 0, 0, 0]], "relaxed_in": "r²SCAN", "starting_structure": "a calculated one from the Alexandria database"}, "values": {"filled_shells": {"Ta 5d": {"electrons_per_atom": 4.0, "centre_eV": -1.7, "lower_mark_eV": -3.4, "upper_mark_eV": -0.3}, "Nb 4d": {"electrons_per_atom": 4.3, "centre_eV": -1.7, "lower_mark_eV": -3.4, "upper_mark_eV": -0.3}, "V 3d": {"electrons_per_atom": 3.8, "centre_eV": -1.34, "lower_mark_eV": -2.8, "upper_mark_eV": -0.3}}, "states_at_the_fermi_level_per_eV_per_atom": 1.26, "mean_states_per_eV_per_atom_in_ranges_from_the_fermi_level": {"−1.5 to 0 eV": 1.5, "−0.3 to 0 eV": 1.52, "0 to 0.3 eV": 1.08, "0 to 1.5 eV": 0.67}, "shares_at_the_fermi_level_percent": {"Nb 4d": 55, "Ta 5d": 20, "V 3d": 11, "the rest": 15}, "states_at_the_fermi_level_per_eV_per_atom_of_its_element": {"Ta 5d": 1.11, "Nb 4d": 1.04, "V 3d": 1.2}}, "ground_state": {"method": "r²SCAN", "program": "our DFT code", "energy_above_hull_meV_per_atom": 44, "magnetic_order": "antiferromagnetic"}, "notes_on_the_results": {"notes": ["Within 1.5 eV of the Fermi level the density of states, per eV and atom and averaged over about 0.1 eV, is highest (1.93) at the lower end of that range. Within 1.5 eV of the Fermi level it is lowest (0.44) at +1.10 eV."]}, "run_times": {"this_property": ["Our DFT code, r²SCAN single point with density of states (18 atoms, 175 k-points, 1,080-point k-mesh for the density of states, spin-polarised): 6.6 min on 16 vCPUs (AMD EPYC)."]}}